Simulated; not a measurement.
{"material": "amorphous In₂O₃", "defect": "Ni in place of In", "method": "These results are calculated by density functional theory, in the hybrid HSE06 unless a key names another functional. The film is modelled by 6 periodic cells, with no surface, which were chosen from 8 for a low energy and a wide gap. First the learned potential PET-MAD-S 1.6 quenched them from the melt at about 60 K/ps, with springs to keep hot anions from pairing. r²SCAN then aged each by keeping whichever of over 100 local disturbances lowered it, and r²SCAN+rVV10 relaxed it to zero stress. Plain r²SCAN then relaxed its atoms once more. Each site is a random In atom of a cell. The film only relaxes about the defect, and isn't melted or annealed with it, so an impurity that was there during growth may be bonded otherwise. Our plane-wave PAW DFT code relaxed each charge at fixed volume and spin, first in r²SCAN (500 eV) from distorted starts and from the neighbouring charges' structures, and then in HSE06 (450 eV) from the best of those, at the k-point (¼, ¼, ¼), with Γ too for the band edges. Spin–orbit coupling and zero-point motion are left out. Charged cells have Kumagai and Oba's correction, and vertical levels that of Gake et al., both in our own code, with the film's dielectric constants from perturbation theory in r²SCAN, at Γ in one to three of its cells.", "known_error": "In our tests, mostly on vacancies, H and main-group guests in oxides and nitrides, a site's thermodynamic level in HSE06 moved by 0.05 eV in VASP at the same structures (root mean square), by 0.2 in a cell four times as large, and by 0.2 with 60% more starts, which moved a mean of six sites by 0.1. Most hardly moved, and a few by 1 eV or more. Those starts moved HSE06's vertical levels by 0.4 eV, and formation energies in both HSE06 and r²SCAN by 0.2, apart from two sites in Si₃N₄. Where we compared them, HSE06's gaps of such cells lay from about 1.5 eV under measured ones (SiO₂ and AlN) to about 1 over (Nb₂O₅), so whether a level near an edge is in a real film's gap isn't settled.", "check_against_measurements": "In HSE06, eleven vertical levels in amorphous oxides were 0.9 eV from measured absorption, photoemission and detrapping energies (root mean square), which misses our bar of 0.6, though an absorption also has the attraction that these leave out. The error in a change was 1.2 eV, against 2.1 for predicting none. HSE06's thermodynamic levels in two silicate glasses failed against redox potentials in melts: under 80% of pairs were in order, and changes were worse than predicting none. A melt compensates each charge and these cells don't, and the errors follow the defect's charge, by about 1 eV for each unit.", "definitions": "A level is the Fermi level at which two relaxed charges are equal in energy, whatever barrier lies between them. A vertical level keeps the atoms of its first charge, and has no attraction between electron and hole. Each method's edges are its own highest filled and lowest empty levels of the same cell with nothing added. They can be tail states, and they and the film's own traps can lie on the miscoordinated atoms that a fast quench leaves. U is the level at which a charge gains an electron less that at which it loses one. It is given only at sites where every carrier is on or beside the defect, and the spin on the Ni changes in both steps with no bond between anions made or broken, so its mean needn't be the difference of the mean levels. A carrier counts as spread if under about half of it lies in a sphere of 15 atoms' volume. So small a cell can't hold a shallow, hydrogen-like state. A state with no unpaired electron is spin-restricted. Each method has its own state of each charge, which is the lowest that it found, except that one with a spread carrier has to be 0.7 eV lower to count, and one with a carrier trapped elsewhere 0.5 eV. Charges that weren't tried can be lower, as the film itself can trap further carriers. A bond is any contact within 0.45 Å of the covalent radii's sum that no third atom bridges at over 80°. Formation energies have the Fermi level at the method's own valence edge, and exchange atoms with fcc Ni and tetragonal In. They leave out what the glass itself gained, where undoing the defect shows a gain. If the Ni held all the change, its formal valence would be the charge plus 3. An atom's spin or share is that in its Voronoi cell.", "charges_tried": ["+1", "0", "−1", "−2"], "site": "1 of 6", "place_angstrom": [10.43, 6.89, 0.0], "bonds_of_the_In_that_was_there_in_r2scan": "O at 2.03, O at 2.10, O at 2.12, O at 2.19, O at 2.27 Å", "the_host_cells_atoms_by_number_of_bonds_in_r2scan": {"In": {"5": 13, "6": 28, "7": 1}, "O": {"3": 12, "4": 51}}, "structure_before_relaxing_made_from_the_r2scan_host": {"lattice_angstrom": [[11.032, 0.12, -0.12], [0.121, 11.403, -0.137], [-0.122, -0.139, 10.785]], "positions_angstrom": {"In1": [1.84, 6.7, 9.29], "In2": [9.65, 4.87, 6.31], "In3": [7.88, 2.33, 7.94], "In4": [6.54, 10.0, 7.52], "In5": [6.27, 4.1, 5.9], "In6": [9.14, 10.82, 5.7], "In7": [10.49, 5.0, 2.98], "In8": [1.48, 9.78, 8.03], "In9": [4.71, 3.44, 9.56], "In10": [9.07, 2.32, 4.21], "In11": [7.63, 8.54, 10.56], "In12": [1.3, 7.07, 5.53], "In13": [3.9, 9.38, 10.35], "In14": [7.4, 5.58, 8.67], "In15": [5.98, 8.79, 2.44], "In16": [9.4, 11.39, 9.0], "In17": [6.09, 0.4, -0.04], "In18": [8.51, 10.86, 2.52], "In19": [4.2, 5.75, 4.13], "In20": [5.63, 0.68, 4.68], "In21": [3.38, 11.33, 2.55], "In22": [8.11, 2.72, 0.98], "In23": [0.84, 10.87, 4.02], "In24": [10.73, 3.53, 9.24], "In25": [0.56, 1.65, 6.93], "In26": [2.47, 4.25, 6.71], "In27": [9.64, 7.98, 3.02], "In28": [0.61, 9.61, 0.47], "In29": [5.18, 3.11, 2.17], "In30": [4.46, 6.92, 7.6], "In31": [0.08, 1.75, 1.26], "In32": [7.37, 5.61, 2.56], "In33": [3.83, 9.44, 5.34], "In34": [2.07, 2.82, 3.87], "In35": [2.38, 7.63, 2.38], "In36": [2.73, 0.99, 10.05], "In37": [7.23, 7.51, 5.22], "In38": [3.84, 1.33, 7.13], "In39": [9.63, 8.28, 7.76], "In40": [2.28, 4.39, 0.65], "In41": [5.04, 6.34, 0.45], "O42": [11.32, 8.32, 9.04], "O43": [1.25, 2.34, 10.48], "O44": [8.19, 3.18, 5.94], "O45": [7.68, 1.35, 9.94], "O46": [2.03, 0.44, 7.96], "O47": [2.35, 4.81, 4.66], "O48": [10.49, 6.82, 6.45], "O49": [4.59, 5.3, 6.25], "O50": [3.22, 8.25, 8.75], "O51": [1.77, 9.74, 2.3], "O52": [2.76, 11.08, 4.61], "O53": [3.21, 3.07, 8.21], "O54": [5.43, 2.2, 6.05], "O55": [7.74, 0.29, 7.35], "O56": [4.25, 8.27, 1.21], "O57": [9.4, 1.28, 2.34], "O58": [3.17, 7.62, 4.33], "O59": [4.07, -0.02, 0.77], "O60": [2.27, 2.23, 5.83], "O61": [5.77, 9.8, 9.49], "O62": [5.76, 6.7, 9.25], "O63": [0.51, 6.91, 3.53], "O64": [2.31, 6.27, 7.27], "O65": [6.32, 3.76, 8.32], "O66": [4.71, 1.2, 9.24], "O67": [3.56, 5.47, -0.8], "O68": [9.75, 8.83, 0.98], "O69": [7.11, 10.25, 1.09], "O70": [8.75, 7.01, 9.4], "O71": [9.45, 6.16, 1.63], "O72": [8.15, 9.0, 6.35], "O73": [1.39, 7.55, 0.58], "O74": [6.29, 4.51, 0.84], "O75": [9.89, 3.36, 0.29], "O76": [3.86, 2.96, 0.55], "O77": [7.71, 0.51, 4.41], "O78": [5.44, 8.33, 6.4], "O79": [8.49, 3.82, 2.78], "O80": [10.48, 10.32, 7.35], "O81": [6.51, 1.6, 1.68], "O82": [0.45, 3.77, 7.38], "O83": [7.8, 9.0, 3.48], "O84": [1.85, 9.01, 6.16], "O85": [5.81, 4.33, 3.77], "O86": [10.61, 3.81, 4.65], "O87": [10.48, 0.92, 5.24], "O88": [7.49, 5.86, 6.55], "O89": [0.61, 5.17, 10.15], "O90": [10.02, 1.73, 8.23], "O91": [4.06, 1.83, 3.42], "O92": [5.01, 10.98, 6.34], "O93": [8.71, 6.36, 4.12], "O94": [8.34, 9.6, 8.96], "O95": [6.86, 7.3, 1.11], "O96": [2.03, 10.34, 10.03], "O97": [5.9, 6.99, 3.65], "O98": [10.11, 9.96, 3.85], "O99": [1.35, 1.07, 2.79], "O100": [1.04, 3.75, 2.24], "O101": [5.05, 10.3, 3.54], "O102": [3.52, 5.69, 2.01], "O103": [8.98, 4.29, 8.34], "O104": [10.66, 11.5, -0.05], "Ni105": [10.43, 6.89, 0.0]}}, "gap_in_hse06_ev": 2.2, "gap_in_r2scan_ev": 1.18, "levels": [{"charges": "+1/0", "above_valence_edge_in_hse06_ev": 0.76, "below_conduction_edge_in_hse06_ev": 1.44, "above_valence_edge_in_r2scan_ev": 0.65}, {"charges": "0/−1", "above_valence_edge_in_hse06_ev": 1.22, "below_conduction_edge_in_hse06_ev": 0.98, "above_valence_edge_in_r2scan_ev": 0.91}, {"charges": "−1/−2", "above_valence_edge_in_hse06_ev": null, "below_conduction_edge_in_hse06_ev": null, "notes_on_hse06": ["Here there is no value, as a carrier is spread over the cell at charge −2."]}], "vertical_levels": [{"from_charge": "+1", "to_charge": "0", "above_valence_edge_in_hse06_ev": 2.08, "below_conduction_edge_in_hse06_ev": 0.12}, {"from_charge": "0", "to_charge": "−1", "above_valence_edge_in_hse06_ev": 2.24, "below_conduction_edge_in_hse06_ev": -0.04, "notes_on_hse06": ["Here it lies within the conduction band."]}, {"from_charge": "−1", "to_charge": "0", "above_valence_edge_in_hse06_ev": 0.23, "below_conduction_edge_in_hse06_ev": 1.96}], "u_by_charge_in_hse06_ev": {"0": 0.46}, "states_in_hse06": [{"charge": "+1", "unpaired_electrons": 0, "carriers": "on or beside the defect", "lowest_of_the_charges_tried_at_fermi_levels": "below 0.76 eV", "formation_energy_in_r2scan_ev": 1.73, "correction_included_in_hse06_ev": 0.01, "bonds_of_the_added_Ni": "O at 1.82, O at 1.84, O at 1.89, O at 1.93, O at 1.96, O at 1.96 Å", "other_minima": [{"uncorrected_energy_over_this_in_hse06_ev": 0.07, "unpaired_electrons": 2}, {"uncorrected_energy_over_this_in_hse06_ev": 0.1, "unpaired_electrons": 2, "carriers": "some trapped elsewhere in the film"}, {"uncorrected_energy_over_this_in_hse06_ev": 0.1, "unpaired_electrons": 4, "carriers": "some trapped elsewhere in the film"}, {"uncorrected_energy_over_this_in_hse06_ev": 0.22, "unpaired_electrons": 4}], "unpaired_electrons_tried_in_either_method": [0, 2, 4], "starts": {"HSE06": 6, "r²SCAN": 23}, "largest_force_ev_per_angstrom": 0.039, "relaxed_positions_of_atoms_that_moved_over_0.15_angstrom": {"O42": [11.17, 8.1, 9.28], "O68": [9.87, 8.66, 0.77], "O70": [8.87, 6.9, 9.6], "O71": [9.85, 6.31, 1.39], "O73": [1.23, 7.47, 0.7], "O89": [0.43, 5.34, 10.22], "O93": [8.73, 6.39, 3.9], "Ni105": [10.6, 7.12, -0.06]}}, {"charge": "0", "unpaired_electrons": 3, "carriers": "on or beside the defect", "lowest_of_the_charges_tried_at_fermi_levels": "above 0.76 eV and below 1.22 eV", "formation_energy_in_r2scan_ev": 2.38, "bonds_of_the_added_Ni": "O at 1.76, O at 1.89, O at 1.91, O at 1.94 Å", "atoms_with_most_spin": [{"atom": "Ni105", "spin": 2.09}, {"atom": "O71", "spin": 0.34, "from_the_added_atom_angstrom": 1.8, "bonds": "Ni at 1.76, In at 2.09, In at 2.31 Å"}, {"atom": "O70", "spin": 0.16, "from_the_added_atom_angstrom": 1.9, "bonds": "Ni at 1.91, In at 2.20, In at 2.23, In at 2.33 Å"}, {"atom": "O89", "spin": 0.16, "from_the_added_atom_angstrom": 1.9, "bonds": "Ni at 1.89, In at 2.14, In at 2.15, In at 2.23 Å"}], "other_minima": [{"uncorrected_energy_over_this_in_hse06_ev": 0.06, "unpaired_electrons": 3}, {"uncorrected_energy_over_this_in_hse06_ev": 0.07, "unpaired_electrons": 1}], "unpaired_electrons_tried_in_either_method": [1, 3], "starts": {"HSE06": 3, "r²SCAN": 13}, "largest_force_ev_per_angstrom": 0.013, "relaxed_positions_of_atoms_that_moved_over_0.15_angstrom": {"In11": [7.88, 8.5, 10.75], "O47": [2.44, 4.7, 4.62], "O50": [3.29, 8.12, 8.86], "O61": [5.69, 9.93, 9.4], "O68": [9.68, 9.17, 1.25], "O70": [8.99, 6.94, 9.6], "O71": [9.7, 6.27, 1.53], "O73": [1.13, 7.47, 0.62], "O84": [1.96, 9.01, 6.28], "Ni105": [10.53, 6.66, 0.02]}}, {"charge": "−1", "unpaired_electrons": 2, "carriers": "on or beside the defect", "lowest_of_the_charges_tried_at_fermi_levels": "above 1.22 eV", "formation_energy_in_r2scan_ev": 3.29, "correction_included_in_hse06_ev": 0.17, "bonds_of_the_added_Ni": "O at 1.92, O at 1.98, O at 2.03, O at 2.04 Å", "atoms_with_most_spin": [{"atom": "Ni105", "spin": 1.75}], "unpaired_electrons_tried_in_either_method": [0, 2], "starts": {"HSE06": 2, "r²SCAN": 13}, "largest_force_ev_per_angstrom": 0.008, "relaxed_positions_of_atoms_that_moved_over_0.15_angstrom": {"In11": [7.87, 8.49, 10.73], "O47": [2.46, 4.71, 4.61], "O61": [5.66, 9.93, 9.4], "O68": [9.7, 9.13, 1.22], "O70": [8.84, 6.97, 9.52], "O71": [9.58, 6.27, 1.6]}}, {"charge": "−2", "unpaired_electrons": 3, "carriers": "some spread over the cell", "bonds_of_the_added_Ni": "O at 1.92, O at 1.99, O at 2.03, O at 2.04 Å", "atoms_with_most_spin": [{"atom": "Ni105", "spin": 1.75}], "other_minima": [{"uncorrected_energy_over_this_in_hse06_ev": 0.0, "unpaired_electrons": 1}], "unpaired_electrons_tried_in_either_method": [1, 3], "starts": {"HSE06": 4, "r²SCAN": 12}, "largest_force_ev_per_angstrom": 0.023, "relaxed_positions_of_atoms_that_moved_over_0.15_angstrom": {"In11": [7.86, 8.49, 10.73], "O61": [5.67, 9.93, 9.4], "O68": [9.69, 9.13, 1.21], "O70": [8.85, 6.97, 9.52], "O71": [9.57, 6.27, 1.6]}}]}